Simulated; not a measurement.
{"formula": "YCuSe2", "space_group": "C2/m", "property": "point defect", "of": {"defect": "Zr on Y's site"}, "method": {"name": "HSE06 supercell at one k-point, with the atoms held where r²SCAN left them after a search in PBEsol, and corrected for its size", "program": "VASP 6.6.1, with our DFT code for the band gap and the permittivities, and pydefect 0.10.1 for the correction"}, "notes": ["Charges from +1 to −3 were calculated, in a supercell of 48 atoms whose images lie 9.6 Å apart. There, at one mean-value k-point, away from Γ, VASP relaxed 23 defect structures with PBEsol, and then, with r²SCAN, the best at each charge that the defect held. A relaxation stops, often at its first step in the second functional, once it is predicted to gain under 4 meV more in the first or 8 meV in the second, and that gain is counted. One that runs out of steps may have up to 50 meV left. The size correction (after Kumagai and Oba) uses a static permittivity of 11.2 to 15.9 by axis.", "VASP then ran HSE06 on five of the defect's structures and on the perfect cell, with the atoms held. Those are the states that were stable in r²SCAN or might become so, with any other spin that lay lowest in PBEsol but that neither of the two could hold, and the hybrid hasn't tested any other charge. The valence-band top is the perfect cell's highest level, moved by r²SCAN's step from its k-point to the true top, and the gap of 2.0 eV is HSE06's by our DFT code.", "Where Zr has a partly filled d or f shell, its levels are less sure, since its structures and spins come from semilocal functionals, and a hybrid too can misplace such a shell.", "Each charge's spin was chosen at a k-point that splits degenerate levels, and in PBEsol unless another came close there, so a higher one may be the true one. Only the nearest neighbours are listed, so longer bonds may be left out.", "The remaining notes are on the crystal's structure and ground state.", "r²SCAN puts Cu's and Ag's filled d levels too high, so such a compound's gap is typically 0.6 to 1.1 eV too narrow, and can close."], "caution": "Some of these results are doubtful; see the notes after them.", "values": {"host_band_gap_eV": 1.97, "stable_charges": [1, 0, -1], "transition_levels": [{"charges": "+1/0", "above_valence_band_eV": 1.27, "below_conduction_band_eV": 0.7}, {"charges": "0/-1", "above_valence_band_eV": 1.89, "below_conduction_band_eV": 0.07}]}, "structure": {"cell": {"a": 14.556, "b": 4.07, "c": 7.088, "beta": 117.98}, "sites": [["Y", "4i", 0.2496, 0, 0.255], ["Cu", "4i", 0.0642, 0, 0.4056], ["Se", "4i", 0.1267, 0, 0.7954], ["Se", "4i", 0.3805, 0, 0.7058]], "relaxed_in": "r²SCAN", "starting_structure": "a guess, made by putting other elements into another crystal's structure, and relaxing or resizing it with learned potentials"}, "ground_state": {"method": "r²SCAN", "program": "our DFT code", "energy_above_hull_meV_per_atom": 3, "magnetic_order": "none"}, "notes_on_the_results": {"notes": ["As the Fermi level rises through the gap, the defect's charge goes from +1 to 0, then −1. (+1/0) lies 1.27 eV above the valence-band top and 0.70 eV below the conduction-band bottom. (0/−1) lies 1.89 eV above the valence-band top and 0.07 eV below the conduction-band bottom.", "Counting from the valence-band top, the study from r²SCAN's energies, in the same gap, has (+1/0) at 1.28 eV; (0/−1) unsettled at 1.91 eV. That study's energy at a charge of 0 isn't plain r²SCAN's, whose self-interaction tends to spread a carrier. The trapped electron's energy is taken from its orbital, as calculated in the same structure without that carrier.", "At a charge of +1, it has 6 Se at 2.68 to 2.85 Å and 3 Cu at 3.25 to 3.31 Å, where Y had 6 Se at 2.85 to 2.89 Å and 3 Cu at 3.34 Å. At a charge of 0, with one unpaired electron and 76% of the atoms' spin on one Zr, it has 6 Se at 2.69 to 2.88 Å and 3 Cu at 3.27 to 3.37 Å, where Y had 6 Se at 2.85 to 2.89 Å and 3 Cu at 3.34 Å. At a charge of −1, with two unpaired electrons and 66% of the atoms' spin on one Zr, it has 6 Se at 2.77 to 2.92 Å and 3 Cu at 3.25 to 3.34 Å, where Y had 6 Se at 2.85 to 2.89 Å and 3 Cu at 3.34 Å.", "With self-interaction taken out, the study in r²SCAN traps an electron 0.69 eV from the conduction-band bottom, at a charge of 0. Methods can differ by half an eV or more on such a carrier, even on one structure.", "The level (0/−1) lies so near the conduction-band bottom that the charge −1 may not be stable."], "on_the_method": {"known_error": "Twenty donors' levels were 0.13 eV from measured ones on average, but the eight deeper than 0.1 eV were 0.3 off and the worst 1.2."}}, "run_times": {"this_property": ["Our DFT code, r²SCAN single point (8 atoms, 48 k-points): 8 s on 4 vCPUs (Intel Xeon).", "Our DFT code, HSE06 single point with band energies (8 atoms, 108 k-points, bands at 2 k-points): 66 s on 16 vCPUs (AMD EPYC).", "Our DFT code, r²SCAN single point with band energies (8 atoms, 108 k-points, bands at 4 k-points): 11 s on 4 vCPUs (Intel Xeon).", "Our DFT code, r²SCAN DFPT Γ-point phonons, permittivity and Born charges with their ground state (8 atoms, 135 k-points, further k-points of its own for the field's response): 59 s on 16 vCPUs (AMD EPYC).", "pydefect, finite-size charge corrections, 36 runs: 2 to 5 s each on 4 vCPUs, summing to 1.8 min.", "Its runs, timed or not, include those on the perfect crystal, and the semilocal search for the defect's structures."]}}